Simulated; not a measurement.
{"material": "amorphous Ti₇₄Nb₂₀Si₆ oxide", "nominal_atomic_percent": {"Nb": 6.45, "O": 67.74, "Si": 1.94, "Ti": 23.87}, "how_its_cells_were_made": "The learned potential PET-MAD-S 1.6 cooled 6 melts of about 98 atoms (starting temperature 2700 to 3200 K) at 59 to 71 K/ps, with its pressure corrected to DFT's, to 45% of their starting temperature, and then to 300 K in a few ps. VASP, in r²SCAN+rVV10 without spin, then relaxed each glass's atoms and volume at 0 K. Springs kept the hot anions from pairing. So fast a quench leaves more disorder than a real glass has, and the composition may really crystallise or unmix.", "cell": "Number 5 of 6. One cell's values scatter about the glass's.", "atoms_in_the_cell": {"Nb": 8, "O": 70, "Si": 1, "Ti": 24}, "structure": {"method": "A learned potential's quench, last relaxed in r²SCAN+rVV10 by our DFT code.", "cubic_cell_side_angstrom": 10.896, "positions_angstrom": {"Nb": [[2.88, 6.77, 9.35], [0.58, 9.19, 1.4], [8.15, 3.07, 7.93], [10.6, 8.04, 4.85], [2.0, 6.35, 6.22], [1.64, 1.35, 10.2], [5.27, 2.59, 2.5], [5.81, 5.87, 7.29]], "O": [[1.63, 5.79, 10.23], [2.28, 8.51, 9.77], [9.87, 1.4, 5.28], [4.02, 4.39, 10.66], [1.04, 3.03, 3.71], [10.34, 0.84, 2.67], [5.88, 6.38, 1.59], [4.25, 9.89, 4.43], [6.46, 9.67, 5.34], [2.38, 5.18, 1.98], [1.91, 7.96, 4.84], [3.35, 2.61, 2.52], [2.69, 5.72, 4.4], [5.94, 2.45, 4.14], [6.2, 9.12, 2.32], [1.21, 4.51, 6.01], [2.8, 10.03, 6.47], [8.24, 3.08, 9.94], [6.04, 3.96, 1.3], [8.29, 9.38, 8.82], [4.59, 4.57, 3.19], [2.39, 7.69, 7.59], [5.7, 4.78, 5.66], [4.9, 1.05, 6.38], [1.35, 2.75, 0.85], [10.87, 1.12, 9.6], [6.21, 8.08, 10.5], [6.6, 1.47, 1.14], [3.82, 6.9, 0.3], [4.42, 3.5, 7.63], [10.65, 4.16, 10.21], [2.42, 2.78, 9.02], [1.46, 0.21, 0.99], [9.79, 3.42, 7.23], [3.98, 7.17, 2.84], [8.84, 2.83, 1.67], [2.11, 9.1, 2.76], [1.11, 7.43, 1.33], [10.42, 4.92, 1.73], [4.9, 0.59, 2.53], [0.25, 6.6, 3.62], [10.25, 9.07, 2.76], [7.87, 0.19, 3.39], [8.28, 1.09, 8.48], [3.43, 3.23, 5.36], [9.0, 9.26, 5.23], [0.38, 9.92, 4.94], [4.19, 6.7, 6.07], [4.76, 6.39, 8.73], [5.96, 2.36, 9.32], [3.9, 1.59, 10.85], [7.13, 4.76, 8.04], [0.14, 9.77, 8.09], [8.73, 0.39, 0.16], [6.97, 7.35, 7.02], [5.22, 9.35, 7.85], [6.15, 10.72, 10.08], [7.07, 2.58, 6.53], [0.18, 7.06, 6.38], [2.52, 5.32, 7.81], [2.49, 0.08, 9.12], [8.92, 6.93, 4.63], [9.76, 4.18, 4.64], [4.11, 9.6, 0.68], [7.85, 5.18, 2.89], [6.28, 7.16, 4.34], [1.29, 2.14, 6.63], [2.06, 0.62, 3.73], [8.03, 5.49, 0.29], [10.47, 9.38, 10.7]], "Si": [[7.03, 5.27, 1.53]], "Ti": [[2.67, 3.88, 3.79], [6.03, 10.31, 3.56], [7.47, 8.03, 5.37], [9.78, 10.35, 9.32], [8.53, 1.1, 1.81], [1.92, 9.5, 8.17], [2.12, 7.15, 2.96], [2.45, 3.44, 7.09], [5.33, 2.81, 6.01], [1.22, 1.55, 2.46], [7.36, 1.34, 10.04], [4.29, 3.01, 9.52], [0.97, 4.62, 0.64], [4.78, 6.14, 4.4], [4.94, 0.26, 0.61], [4.71, 10.18, 6.3], [10.8, 2.98, 5.68], [9.69, 10.84, 4.31], [2.36, 9.91, 4.51], [5.12, 8.1, 1.05], [4.18, 5.35, 1.32], [9.19, 4.07, 0.32], [6.53, 9.16, 9.11], [9.57, 5.44, 3.49]]}}, "density": {"method": "The volume that VASP's r²SCAN+rVV10 gave after the learned potential's quench.", "known_error": "It was 4% from the measured density (root mean square) in 45 oxide glasses and dense films.", "g_per_cm3": 3.9}, "thermal_conductivity": {"method": "Calculated by the harmonic theory of Allen and Feldman, in r²SCAN+rVV10 without spin, by our plane-wave PAW DFT code. That relaxed the cell's atoms again at its volume, to 0.003 eV/Å, and found its force constants by perturbation theory, at 500 eV and Γ. They were interpolated to 4×4×4 wavevectors, with the long-ranged forces of the Born charges. A mode's diffusivity sums its couplings to the others by the heat flux, and we gave that sum's delta function a Gaussian's standard deviation of 1.2 meV, which is four spacings of the lower half of the modes. The modes have Bose–Einstein statistics, and the structure is frozen at every temperature. Anharmonicity, the long free paths of sound waves, any electrons' heat and a film's interfaces are left out.", "known_error": "It usually reads low, and it failed its check on films. For about 55 bulk oxide glasses at room temperature, it gave a median 0.8 of the measured value, and 0.65 to 1.1 for eight in ten. About a quarter of those were measured as diffusivities, which we multiplied by our own heat capacities. For 19 oxide and nitride films the median was 0.8 too, but that range was 0.5 to 1.6, and it predicted the changes between one laboratory's films no better than assuming none. In–Zn and In–Ga–Zn oxides read 0.45 to 0.75, and no oxide of Hf or Zr could be checked. Other temperatures are nearly unchecked, and the cold values can be much lower still, as Si₃N₄'s was at 100 K.", "at_300_k_w_per_m_k": 0.975, "along_x_y_and_z_at_300_k_w_per_m_k": [0.975, 1.0, 0.948], "by_temperature_w_per_m_k": {"100 K": 0.447, "150 K": 0.647, "200 K": 0.793, "250 K": 0.898, "300 K": 0.975, "400 K": 1.07, "500 K": 1.13, "600 K": 1.17}}, "dielectric_response": {"method": "Perturbation theory in r²SCAN+rVV10 by our DFT code, on a shifted 2×2×2 mesh, with the ions' part from the harmonic modes at Γ. One soft mode can dominate that part in a cell.", "known_error": "These weren't themselves checked against measurements. In 356 oxide cells both constants were a median 2% above those of a method in VASP, whose static constant erred by about 25% against measured oxides. That one was 1.6 to 1.8 times too high for five of nine films with much La or Zr, and only 0.4 to 0.6 of the four highest measured constants, those of Nb₂O₅, SrTa₂O₆, LaLuO₃ and a bismuth borate.", "electronic_dielectric_constant": 5.02, "static_dielectric_constant": 25.7, "mean_born_charges_e": {"Nb": 6.04, "O": -2.56, "Si": 3.87, "Ti": 5.29}}, "run_times": ["r²SCAN+rVV10 relaxation, perturbation theory with a field and Allen–Feldman sums in our DFT code (103 atoms): 548 s on 16 vCPUs (AMD EPYC)."]}